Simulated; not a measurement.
{"formula": "Sr4SnO6", "space_group": "R-3c", "property": "surface energy and band edges", "of": {"face": "(0 2 -2 1)", "terminations": ["O (out of Sr2O2), with Sn at 1.08 Å beneath it as cut", "Sr, with O at 0.21 Å, O at 0.51 Å, Sr2O (out of Sr2O2) at 0.86 Å and O at 1.26 Å beneath it as cut"]}, "method": {"name": "r²SCAN on a slab", "program": "dft"}, "notes": ["The cut isn't flat, but goes round some atoms.", "The cut breaks 27.3 Sr–O (2.48 to 2.88 Å) and 2.4 Sn–O (2.10 Å) bonds per nm², for the two new faces together.", "The slab's two sides differ, so its energy and stress are their means, and any pair of numbers is in the order of the terminations.", "The slab is bare and stoichiometric. A learned potential (PET-OMat) chose its cut.", "The values leave out spin–orbit coupling.", "The remaining notes are on the crystal's structure and ground state.", "The gap in r²SCAN is typically 20 to 30% too narrow, by our tests."], "caution": "Some of these results are doubtful; see the notes after them.", "values": {"mean_surface_energy_J_per_m2": null, "ionisation_energy_eV": null, "electron_affinity_eV": null}, "structure": {"cell": {"a": 9.895, "c": 12.044}, "sites": [["Sr", "6a", 0, 0, 0.25], ["Sr", "18e", 0.3597, 0, 0.25], ["Sn", "6b", 0, 0, 0], ["O", "36f", 0.0275, 0.1851, 0.3987]], "relaxed_in": "r²SCAN", "starting_structure": "a calculated one from the Alexandria database", "slab": {"atoms": 110, "thickness_A": 20.2, "surface_cell": {"a": 9.85, "b": 9.85, "gamma": 119.7}}}, "ground_state": {"method": "r²SCAN", "program": "dft", "energy_above_hull_meV_per_atom": 25, "magnetic_order": "none"}, "notes_on_the_results": {"notes": ["As cut, the slab has an electric field inside, from a polar cut or from charge that passes between its sides, and it wasn't relaxed. Another termination of this face needn't have one. Such a field tilts a slab's levels, and makes its energy depend on its thickness. So its figures are unreliable, and none is given as a value."], "on_the_method": {"known_error": "None applies, since it gives no value."}}, "run_times": {"this_property": ["The learned potential PET-OMat, first guess at the structure, which DFT may not use (22 atoms): 10 s on 4 vCPUs (AMD EPYC).", "The learned potential PET-OMat, screening and relaxations of candidate slabs, 3 runs (at most 128 atoms): from 56 s (1 face) to 7.1 min (12 faces) on 16 vCPUs, summing to 12 min.", "r²SCAN relaxation in a fixed cell (66 atoms, 6 k-points, cell with vacuum, 5 steps): 87 s on 4 vCPUs (Intel Xeon Platinum 8488C).", "r²SCAN relaxation in a fixed cell, 5 runs (cell with vacuum): from 28 s (66 atoms, 4 k-points, 7 steps) to 59 s (110 atoms, 4 k-points, 6 steps) on 16 vCPUs (AMD EPYC), summing to 3.3 min.", "r²SCAN single point, 10 runs (cell with vacuum): from 11 s (66 atoms, 4 k-points) to 1.8 min (110 atoms, 9 k-points) on 16 vCPUs, summing to 7.2 min.", "r²SCAN single point, 5 runs: from 14 s (22 atoms, 36 k-points) to 2.3 min (44 atoms, 9 k-points, cell with vacuum) on 4 vCPUs (Intel Xeon), summing to 4.1 min.", "r²SCAN single point with band energies, 3 runs (9 k-points, cell with vacuum): from 51 s (66 atoms, bands at 20 k-points) to 3.2 min (110 atoms, bands at 14 k-points) on 16 vCPUs (AMD EPYC), summing to 5.3 min.", "r²SCAN single point with band energies (22 atoms, 3×3×3 k-mesh, bands at 1 k-point): 13 s on 4 vCPUs (Intel Xeon).", "HSE06 single point with band energies (22 atoms, 3×3×3 k-mesh, bands at 3 k-points): 28 s on 16 vCPUs (AMD EPYC).", "HSE06 single point, 3 runs (4 k-points, cell with vacuum): from 28 s (44 atoms) to 4.2 min (66 atoms) on 16 vCPUs, summing to 5.5 min.", "Together these used 9.6 vCPU-hours.", "These runs were for 4 cuts of its faces together."]}}